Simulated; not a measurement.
{"formula": "Nd3PbN", "space_group": "Pm-3m", "property": "optical response and colour of a metal", "method": {"name": "r²SCAN+rVV10", "program": "our DFT code", "known_error": "In our tests on 21 metals, its reflectance near 633 nm missed the measured one by 4 percentage points in the median, but by 19 to 28 in copper, TiN and AuAl₂, and in an earlier test by 38 in VN."}, "notes": ["The spectrum is that of independent particles, without local fields or spin–orbit coupling. The free electrons' damping isn't calculated, but taken as 0.1 eV. The transitions between bands are smeared by 0.1 eV, and their lifetimes, which would smooth peaks and dips, are left out.", "A reflectance is a flat surface's at normal incidence, and the colour is that of its mirror reflection in daylight. They and ε are means over polarisations. The film is free-standing and has that mean ε, and the sunlight is AM1.5G. The sphere is far smaller than the wavelength, and a value for a range is a mean over photon energy. The dip is the lowest clear local minimum from 390 to 750 nm, and its place is only rough.", "The 4f electrons of Nd are held in the core, so every transition from or to them is missing.", "The lowest plasmon is taken as the first energy at which ε₁ rises through zero with an ε₂ under 2, or under 5 if that zero is sharp. The strongest peak of energy loss can lie far higher. Over 8 eV ε₁ often grazes zero, so the plasmon can be many eV wide, and another zero could have counted. Its energy hasn't been tested against measurement.", "The remaining notes are on the crystal's structure and ground state.", "Nd is calculated as trivalent, with its 4f electrons held in the core, so their moment and levels are left out. Its PAW file is pslibrary's, regenerated with an added f projector that was set by agreement with VASP.", "The ground state's values with spin–orbit coupling are our DFT code's without it, plus the changes that VASP finds in r²SCAN, since our DFT code can't add it with our PAW files that hold 4f electrons in the core."], "structure": {"cell": {"a": 5}, "sites": [["Nd", "3c", 0, 0.5, 0.5], ["Pb", "1a", 0, 0, 0], ["N", "1b", 0.5, 0.5, 0.5]], "relaxed_in": "r²SCAN+rVV10", "starting_structure": "a calculated one from the Materials Project"}, "values": {"unscreened_plasma_energy_of_free_electrons_eV": 4.14, "lowest_plasmon_eV": 10.94, "interband_onset_eV": null, "reflectance_percent": {"450 nm": 45, "550 nm": 44, "633 nm": 48, "650 nm": 47}, "permittivity_at_633_nm": {"ε1": 1.4, "ε2": 15}, "dip_in_reflectance": {"wavelength_nm": 480, "reflectance_percent": 40}, "interband_ε2": {"0.5 eV": 24, "0.75 eV": 3.3, "1 eV": 22, "1.25 eV": 27, "1.5 eV": 21, "2 eV": 14, "3 eV": 12, "5 eV": 8.7}, "colour_CIELAB": {"L*": 72, "a*": 3, "b*": 0, "C*": 3}, "sunlight_absorbed_by_an_opaque_piece_percent": 49, "daylight_through_a_10_nm_film_percent": 33, "absorption_of_a_small_sphere_in_water_um2_per_um3": {"400 to 700 nm": 17, "700 to 1350 nm": 6.4}, "mean_interband_ε2_from_800_to_2500_nm": 18}, "ground_state": {"method": "r²SCAN+rVV10", "program": "our DFT code", "energy_above_hull_meV_per_atom": 0, "magnetic_order_without_4f_moments": "none"}, "notes_on_the_results": {"notes": ["The mean ε₁ first rises through zero at 0.79 eV, but with an ε₂ of 8.2 that is too damped to count as a plasmon. The lowest zero that is sharp, or has little loss, is the plasmon at 10.94 eV.", "Up to 8 eV, the mean ε₂ of the transitions between bands has local peaks of 31 at 0.4 eV and 28 at 1.3 eV. It is already over 1 at 0.3 eV, the lowest energy that is looked at, so no onset is given. A clear window, in which it stays under 1 just above the plasmon, is looked for only where the plasmon lies under 5 eV.", "Between 0.5 and 5 eV, a small sphere of it in water absorbs with its most prominent peak at 0.76 eV, where its cross-section for each volume is 11 μm² per μm³ and ε is −3.9 + 7.4i. By 5 eV that cross-section has risen further, to 59. The sphere's plasmon needs ε₁ near −3.5 and a small ε₂."]}, "run_times": {"this_property": ["Our DFT code, r²SCAN+rVV10 single point with independent-particle optics (5 atoms, 500 k-points, 51 empty bands): 94 s on 4 vCPUs (AMD EPYC)."]}}